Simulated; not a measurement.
{"material": "amorphous Si₆₇Al₃₃ oxide", "nominal_atomic_percent": {"Al": 11.64, "O": 64.73, "Si": 23.63}, "how_its_cells_were_made": "The learned potential PET-MAD-S 1.6 cooled 6 melts of about 102 atoms (starting temperature 3900 to 4500 K) at 87 to 98 K/ps, with its pressure corrected to DFT's, to 45% of their starting temperature, and then to 300 K in a few ps. VASP, in r²SCAN+rVV10 without spin, then relaxed each glass's atoms and volume at 0 K. Springs kept the hot anions from pairing. So fast a quench leaves more disorder than a real glass has, and the composition may really crystallise or unmix.", "cells": 6, "density": {"method": "The volume that VASP's r²SCAN+rVV10 gave after the learned potential's quench.", "known_error": "It was 4% from the measured density (root mean square) in 45 oxide glasses and dense films.", "g_per_cm3": 2.3}, "thermal_conductivity": {"method": "Calculated by the harmonic theory of Allen and Feldman, in r²SCAN+rVV10 without spin, by our plane-wave PAW DFT code. That relaxed each cell's atoms again at its volume, to 0.003 eV/Å, and found its force constants by perturbation theory, at 500 eV and Γ. They were interpolated to 4×4×4 wavevectors, with the long-ranged forces of the Born charges. A mode's diffusivity sums its couplings to the others by the heat flux, and we gave that sum's delta function a Gaussian's standard deviation of 1.4 to 1.5 meV, which is four spacings of the lower half of the modes. The modes have Bose–Einstein statistics, and the structure is frozen at every temperature. Anharmonicity, the long free paths of sound waves, any electrons' heat and a film's interfaces are left out.", "known_error": "It usually reads low, and it failed its check on films. For about 55 bulk oxide glasses at room temperature, it gave a median 0.8 of the measured value, and 0.65 to 1.1 for eight in ten. About a quarter of those were measured as diffusivities, which we multiplied by our own heat capacities. For 19 oxide and nitride films the median was 0.8 too, but that range was 0.5 to 1.6, and it predicted the changes between one laboratory's films no better than assuming none. In–Zn and In–Ga–Zn oxides read 0.45 to 0.75, and no oxide of Hf or Zr could be checked. Other temperatures are nearly unchecked, and the cold values can be much lower still, as Si₃N₄'s was at 100 K.", "numerical_tests": "In tests on three to fourteen oxide cells each, other k-points, a higher cutoff or HSE06 moved the value at 300 K by under 2%. Twice the atoms moved Al₂O₃'s by 2%, and SiO₂'s by −1 ± 8%. VASP's force constants, with our own sum, agreed within 3% in two cells.", "at_300_k_w_per_m_k": 0.915, "its_standard_error_over_the_cells": 0.03, "by_cell_at_300_k_w_per_m_k": {"1": 0.962, "2": 0.879, "3": 0.858, "4": 0.908, "5": 1.03, "6": 0.852}, "thermal_diffusivity_at_300_k_mm2_per_s": 0.527, "by_temperature_w_per_m_k": {"100 K": 0.445, "150 K": 0.626, "200 K": 0.753, "250 K": 0.845, "300 K": 0.915, "400 K": 1.01, "500 K": 1.07, "600 K": 1.11}}, "minimum_thermal_conductivity": {"method": "Cahill and Pohl's formula, for comparison, with the speeds of sound from Voigt's averages of VASP's r²SCAN+rVV10 elastic constants. For those a learned potential proposed how the ions follow a strain.", "known_error": "For about 75 oxides and nitrides, the value at 300 K was a median 1.0 times the measured one, and 0.7 to 1.6 for eight in ten. Such cells' Young's moduli average about a fifth under the measured ones, so the speeds are probably a tenth low.", "longitudinal_and_transverse_speeds_km_per_s": [6.39, 3.78], "at_300_k_w_per_m_k": 1.1, "at_high_temperature_w_per_m_k": 1.3}, "thermodynamics": {"method": "Our harmonic sums over the same r²SCAN+rVV10 modes of our DFT code, at constant volume.", "known_error": "They weren't checked against measurements. They leave out anharmonicity, expansion, the glass transition and the configurational entropy.", "heat_capacity_j_per_g_k": {"100 K": 0.264, "150 K": 0.42, "200 K": 0.552, "250 K": 0.662, "300 K": 0.753, "400 K": 0.891, "500 K": 0.983, "600 K": 1.05}, "vibrational_entropy_at_300_k_j_per_k_and_mole_of_atoms": 14.2, "zero_point_energy_mev_per_atom": 100.0}, "vibrations": {"method": "Our sums over the same harmonic r²SCAN+rVV10 modes and Allen–Feldman diffusivities of our DFT code, with the cells pooled. A participation ratio is 1 where all atoms share a mode's energy equally.", "known_error": "They weren't checked against measurements. In four cells of various glasses, VASP's wavenumbers agreed within about 5 cm⁻¹ (root mean square). So small a cell describes the lowest band poorly, and overstates a localised mode's participation ratio.", "columns": ["per cent of the modes", "their mean diffusivity in mm²/s", "per cent of the conductivity at 300 K", "their mean participation ratio at Γ", "per cent of the infrared intensity at Γ, by the Born charges of every cell"], "by_wavenumber_per_cm": {"0 to 100": [5.5, 0.972, 16.5, 0.47, 0.1], "100 to 200": [12.0, 0.765, 27.4, 0.5, 0.6], "200 to 300": [12.7, 0.603, 21.2, 0.47, 2.2], "300 to 400": [13.4, 0.454, 15.2, 0.47, 5.2], "400 to 500": [11.0, 0.333, 8.0, 0.44, 9.8], "500 to 600": [6.6, 0.305, 3.7, 0.37, 4.6], "600 to 700": [6.2, 0.342, 3.1, 0.33, 5.3], "700 to 800": [8.1, 0.269, 2.5, 0.3, 9.2], "800 to 900": [5.5, 0.168, 0.9, 0.19, 8.9], "900 to 1000": [2.7, 0.058, 0.1, 0.06, 6.4], "1000 to 1100": [7.5, 0.163, 0.6, 0.15, 28.5], "1100 to 1200": [6.4, 0.257, 0.6, 0.18, 16.0], "1200 to 1300": [2.2, 0.208, 0.1, 0.1, 3.2]}}, "dielectric_response": {"method": "Perturbation theory in r²SCAN+rVV10 by our DFT code, on a shifted 2×2×2 mesh, with the ions' part from the harmonic modes at Γ. One soft mode can dominate that part in a cell, so these are medians over every cell.", "known_error": "These weren't themselves checked against measurements. In 356 oxide cells both constants were a median 2% above those of a method in VASP, whose static constant erred by about 25% against measured oxides. That one was 1.6 to 1.8 times too high for five of nine films with much La or Zr, and only 0.4 to 0.6 of the four highest measured constants, those of Nb₂O₅, SrTa₂O₆, LaLuO₃ and a bismuth borate.", "electronic_dielectric_constant": 2.2, "static_dielectric_constant": 4.38, "mean_born_charges_e": {"Al": 2.61, "O": -1.62, "Si": 3.16}}, "run_times": ["r²SCAN+rVV10 relaxation, perturbation theory with a field and Allen–Feldman sums in our DFT code, 6 runs (102 atoms): 415 to 536 s each on 16 vCPUs (AMD EPYC)."]}